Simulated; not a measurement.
{"formula": "K2Pb2TeS2", "space_group": "C2/m", "property": "refractive index and optical absorption", "method": {"name": "r²SCAN+rVV10 by independent particles, moved to HSE06's gap, without excitons, local fields, phonons or spin–orbit coupling", "program": "dft", "known_error": "In our tests on 54 crystals with direct gaps over 1.2 eV, it missed the refractive index measured below the gap by 3% on average, while Abbe numbers were about a quarter too high, and absorption near the edge was often only half the measured."}, "notes": ["If p, d or f levels of Pb and Te form a band edge, spin–orbit coupling mixes them, which can brighten a weak or forbidden transition, though not one that parity forbids, and can shrink the spread between polarisations.", "The onsets share the error of HSE06's gap. In our tests on 56 compounds of Tl, Pb or Bi, HSE06 without spin–orbit coupling missed the measured gap by 0.5 eV on average, and was usually too wide.", "Coordinates of k are in the reciprocal axes of the conventional cell.", "The remaining notes are on the crystal's structure and ground state.", "The ground state's two gaps alone don't show whether spin–orbit coupling has inverted the bands.", "Without spin–orbit coupling, the gap in r²SCAN+rVV10 of a compound of Pb, Bi or Po can be far wider than the real one, as it is in PbTe and Bi₂Te₃.", "With spin–orbit coupling a gap in r²SCAN+rVV10 is usually too narrow, unless the bands are inverted, so it needn't be nearer the real one than the gap without."], "caution": "Some of these results are doubtful; see the notes after them.", "structure": {"cell": {"a": 14.342, "b": 4.415, "c": 8.384, "beta": 112.26}, "sites": [["K", "4i", 0.4722, 0, 0.2861], ["Pb", "4i", 0.2176, 0, 0.2878], ["Te", "2a", 0, 0, 0], ["S", "4i", 0.1462, 0, 0.5363]], "relaxed_in": "r²SCAN+rVV10", "starting_structure": "a calculated one from the Alexandria database"}, "values": {"refractive_index_at_long_wavelengths": 2.53, "electronic_permittivity": 6.54, "refractive_index_at_589_nm": 3.21, "refractive_index_at_589_nm_by_polarisation": {"at 33° from c": 2.46, "along b": 2.56, "at 55° from a": 4.62}, "birefringence_at_long_wavelengths": 0.79, "birefringence_at_589_nm": 2.152, "abbe_number": null, "onset_of_direct_absorption_at_1_per_μm_eV": 1.91, "onset_above_band_gap_eV": 0.46, "onset_of_direct_absorption_at_10_per_μm_eV": 2.22, "direct_absorption_at_589_nm_per_μm": 5.6, "efficiency_of_an_ideal_solar_cell_0.5_μm_thick_by_direct_absorption_percent": 19.3}, "ground_state": {"method": "r²SCAN+rVV10", "program": "dft", "energy_above_hull_meV_per_atom": 134, "magnetic_order": "none"}, "notes_on_the_results": {"notes": ["Every transition is moved up by 0.47 eV, which makes the least direct gap 1.46 eV, as in HSE06. That is also its band gap.", "The transition across r²SCAN+rVV10's least direct gap, at the zone-boundary point k = (0, 0, 0.5), is weak: its Kane energy 2|p|²/m is 0.05 eV, as a mean over polarisations. The first transition at that point whose mean Kane energy is 1 eV or more lies 0.98 eV higher.", "Direct absorption that is under 1 per μm, but can still matter in a thick piece, begins at the least direct gap of 1.46 eV.", "Some polarisation reaches 1 per μm at 1.89 eV, and at 2.44 eV all of them do, a spread of 0.55 eV. The first polarisation lies at 50° from a and the last at 33° from c, 85° apart.", "Up to 8 eV, the mean ε₂, smoothed by 0.1 eV, has peaks of 6.3 at 2.9 eV, 7.9 at 4.4 eV and 8.5 at 5.8 eV.", "Light of 589 nm lies above the direct gap, so the index there is the real part of a complex one, which we haven't tested and which can change fast with the wavelength. The mean index doesn't rise from 656 nm to 486, where it is 3.00 and 2.92, so it has no Abbe number.", "The mean indices, the absorption, its onsets and the efficiency are from n and k averaged over the three principal polarisations, whose permittivities are the eigenvalues of the complex tensor. The electronic permittivity is the mean of those eigenvalues in the static limit, and so needn't be the mean index squared. At 589 nm the three polarisations have indices of 2.46, 2.56 and 4.62, and coefficients 4πk/λ of 0.37, 0.59 and 16 per μm. The onsets that are given for single polarisations are for linear ones, which needn't be these. Where the polarisations differ much, a real film or powder can be far from their mean, depending on its grains' size and orientation.", "Sunlight (AM1.5G) offers 30.6 mA/cm² above the band gap of 1.46 eV, of which a film 500 nm thick on a mirror, with no reflection at its front, absorbs 18.4. With only the radiative loss of a perfect absorber with that gap, a film's efficiency would be 19.3%.", "Spin–orbit coupling, which is left out, narrows the least direct gap by 0.45 eV, and may move the onsets by as much. The absorption at 589 nm could then be much stronger. A solar cell's efficiency could be far from this one."]}, "run_times": {"this_property": ["HSE06 single point with band energies (7 atoms, 72 k-points, bands at 4 k-points): 25 s on 16 vCPUs (Intel Xeon).", "r²SCAN+rVV10 single point with independent-particle optics (7 atoms, 80 k-points, 80 bands, k·p interpolation between the k-points): 41 s on 4 vCPUs (Intel Xeon).", "r²SCAN+rVV10 single point with independent-particle optics (7 atoms, 80 k-points, 1 k-point for the optics, 13 empty bands): 22 s on 4 vCPUs (Intel Xeon).", "Together these used 11 vCPU-minutes."]}}